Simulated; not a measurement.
{"formula": "RbSc5Te8", "space_group": "C2/m", "property": "lattice thermal conductivity", "of": {"temperature_K": 300}, "method": {"name": "the phonons' Boltzmann equation with three-phonon, four-phonon and isotope scattering, and wave-like tunnelling between branches, on forces from r²SCAN+rVV10", "program": "The DFT code, phono3py 4.13 and FourPhonon 1.3, with our own scripts for the force constants", "known_error": "In our test of r²SCAN near 300 K on 44 crystals that are bonded in three dimensions, it lay typically 13% above single crystals' measured values and 50% above polycrystals', and one in ten was off by a factor of 2."}, "notes": ["The crystal is taken as perfectly ordered, and any mixing of its elements on one kind of site, as in a solid solution, would usually lower the conductivity, and greatly if their masses differ widely.", "The conductivity is a mean over directions, for the perfect lattice as it is at 0 K, whether or not that survives to this temperature.", "The force constants were fitted to the forces in 100 randomly displaced supercells, with Born charges found by perturbation theory with r²SCAN.", "The strongest bonds set the cubic forces' share, which says little of a loosely held atom.", "The carriers' medians are weighted by the heat that each mode carries, and that of the free path needn't be the product of the other two. These medians follow whichever modes still carry the heat, so more scattering can raise them.", "The carriers' speed along a direction is only its part that way, and the figures that name no direction are of the mean.", "Branches are counted from the lowest at each wavevector.", "The phonons' mesh has 630 wavevectors, and a listed mode's share of the heat is that of all its equivalent wavevectors together. The modes nearest Γ also stand for the longer waves that the mesh misses, so their shares, and those of the lowest frequencies, depend on the mesh. The four-phonon rates are sampled at random, so the lifetime and share of a mode that is scattered mostly that way can be far off.", "Tunnelling between branches is in the conductivity, and is left out of the shares of the heat and of the medians.", "An element's sites are numbered in the order in which the structure lists them.", "Wavevectors q are in the reciprocal axes of the conventional cell.", "The values leave out spin–orbit coupling.", "The remaining notes are on the crystal's structure and ground state.", "Without spin–orbit coupling, a narrow gap in r²SCAN+rVV10 of a compound of Sb, Te, Hg or Tl can be too wide as well as too narrow.", "With spin–orbit coupling a gap in r²SCAN+rVV10 is usually too narrow, so it needn't be nearer the real one than the gap without."], "values": {"conductivity_W_per_m_K": 1.0, "conductivity_by_axis_W_per_m_K": {"a": 0.77, "b": 1.7, "c": 0.65}, "principal_conductivities_W_per_m_K": [0.61, 0.87, 1.7], "isotopically_pure_conductivity_W_per_m_K": 1.1, "conductivity_in_100_nm_grains_W_per_m_K": 0.86, "conductivity_by_axis_within_one_100_nm_grain_W_per_m_K": {"a": 0.61, "b": 1.4, "c": 0.51}, "frequency_below_which_heat_is_carried_in_100_nm_grains_cm-1": {"50%": 55, "90%": 198}, "percent_of_heat_by_the_lowest_three_branches_in_100_nm_grains": 39, "lattice_thermal_diffusivity_mm2_per_s": 0.82, "isochoric_heat_capacity_MJ_per_m3_K": 1.27, "heat_carriers": {"median_free_path_nm": 8.6, "median_speed_km_per_s": 1.5, "median_lifetime_ps": 6.5, "percent_of_heat_capacity_that_carries_half_the_heat": 1.9}, "heat_carriers_along_the_best_direction": {"median_speed_km_per_s": 1.2, "median_lifetime_ps": 5.3, "percent_of_heat_capacity_that_carries_half_the_heat": 2.5}, "heat_carriers_along_the_worst_direction": {"median_speed_km_per_s": 0.92, "median_lifetime_ps": 11, "percent_of_heat_capacity_that_carries_half_the_heat": 0.37}, "frequency_below_which_heat_is_carried_cm-1": {"50%": 41, "90%": 166}, "percent_of_heat_by_frequency_cm-1": {"0 to 25": 33, "25 to 50": 23, "50 to 75": 21, "75 to 100": 8, "100 to 125": 4, "125 to 150": 1, "150 to 175": 0, "175 to 200": 2, "200 to 225": 4, "over 225": 4}, "percent_of_heat_by_branch": {"1": 13, "2": 20, "3": 17, "4": 6, "5": 4, "6": 3, "7 to 42": 37}, "modes_that_carry_the_most_heat": [{"branch": 3, "at": "q = (0, 1/15, 0)", "equivalent_wavevectors": 2, "frequency_cm-1": 20, "speed_km_per_s": 3.7, "lifetime_ps": 39, "percent_of_heat": 3.5}, {"branch": 3, "at": "q = (1/3, 0, 0)", "equivalent_wavevectors": 2, "frequency_cm-1": 19, "speed_km_per_s": 3.4, "lifetime_ps": 34, "percent_of_heat": 2.4}, {"branch": 2, "at": "q = (1/3, 1/15, 0)", "equivalent_wavevectors": 4, "frequency_cm-1": 16, "speed_km_per_s": 2.0, "lifetime_ps": 53, "percent_of_heat": 2.2}, {"branch": 3, "at": "q = (1/3, 1/15, 0)", "equivalent_wavevectors": 4, "frequency_cm-1": 27, "speed_km_per_s": 3.5, "lifetime_ps": 18, "percent_of_heat": 2.2}, {"branch": 2, "at": "q = (0, 1/15, 1/7)", "equivalent_wavevectors": 4, "frequency_cm-1": 15, "speed_km_per_s": 2.0, "lifetime_ps": 49, "percent_of_heat": 2.1}, {"branch": 1, "at": "q = (0, 1/15, 1/7)", "equivalent_wavevectors": 4, "frequency_cm-1": 13, "speed_km_per_s": 2.0, "lifetime_ps": 48, "percent_of_heat": 1.9}, {"branch": 3, "at": "q = (0, 1/15, 1/7)", "equivalent_wavevectors": 4, "frequency_cm-1": 26, "speed_km_per_s": 3.5, "lifetime_ps": 13, "percent_of_heat": 1.6}, {"branch": 1, "at": "q = (0, 0, 1/7)", "equivalent_wavevectors": 2, "frequency_cm-1": 9, "speed_km_per_s": 1.9, "lifetime_ps": 78, "percent_of_heat": 1.6}], "heat_capacity_weighted_anharmonic_linewidth_percent_of_frequency": 3.3, "that_linewidth_without_four_phonon_scattering_percent": 2.1, "cubic_forces_at_classical_thermal_displacements_percent_of_harmonic": 20, "four_phonon_percent_of_heat_carrying_phonons_scattering": 19, "tunnelling_percent_of_conductivity": 13}, "structure": {"cell": {"a": 21.342, "b": 4.149, "c": 10.239, "beta": 104.3}, "sites": [["Rb", "2a", 0, 0, 0], ["Sc", "2d", 0, 0.5, 0.5], ["Sc", "4i", 0.1557, 0, 0.4766], ["Sc", "4i", 0.2052, 0, 0.845], ["Te", "4i", 0.0749, 0, 0.6659], ["Te", "4i", 0.2623, 0, 0.3415], ["Te", "4i", 0.3361, 0, 0.0015], ["Te", "4i", 0.4156, 0, 0.6865]], "relaxed_in": "r²SCAN+rVV10", "starting_structure": "a calculated one from the Materials Project"}, "ground_state": {"method": "r²SCAN+rVV10", "program": "dft", "energy_above_hull_meV_per_atom": 0, "magnetic_order": "none"}, "notes_on_the_results": {"notes": ["The direction of the lowest principal value lies 23° from c.", "The conductivity would be 35% higher without four-phonon scattering, and unchanged in the relaxation-time approximation.", "Our own correction for the longest sound waves, which phono3py's mesh samples poorly, gives 10% of the conductivity.", "The grains' walls are taken to scatter every phonon. The conductivity in grains includes 0.14 W/(m K) of tunnelling, which was calculated again with the walls' scattering added to the modes' widths. The values by axis within one grain include tunnelling.", "Tunnelling isn't calculated again for the mean values without four-phonon scattering and with one isotope of each element, but is held at 0.14 W/(m K).", "By the fitted force constants, the lowest optical mode at Γ is 33 cm⁻¹, moving the atoms mostly along a, with 90% of its kinetic energy on Rb; and the lowest mode of the waves that double the cell, at q = (1, 0, 1/2), is 20 cm⁻¹, with 82% of its kinetic energy on Te (33% on Te3 and 29% on Te1) and 18% on Sc. Under 40 cm⁻¹ the fit can be off by tens of cm⁻¹, and can hide a weak instability. A mode can be low because its atoms are heavy, so these shares needn't show which atom is held most loosely.", "A separate calculation of its harmonic spectrum, by frozen waves, found no imaginary mode at its own wavevectors."]}, "run_times": {"this_property": ["Drawing of randomly displaced supercells: 1 s on 4 vCPUs (AMD EPYC).", "r²SCAN+rVV10 single point, 104 runs: from 7 s (42 atoms, 4 k-points) to 2.8 min (70 atoms, 18 k-points) on 16 vCPUs, summing to 49 min.", "r²SCAN DFPT permittivity and Born charges with their ground state (14 atoms, 108 k-points, 192-point k-mesh for the density and further k-points of its own for the field's response): 4.5 min on 16 vCPUs (Intel Xeon).", "phono3py and FourPhonon, phonon Boltzmann transport with three-phonon scattering and randomly sampled four-phonon processes, after a fit of force constants to given forces (14 atoms, 630 three-phonon q-points): 8.8 min on 16 vCPUs (AMD EPYC).", "Together these used 17 vCPU-hours."]}}